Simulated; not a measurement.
{"formula": "SrIn3", "space_group": "P6_3/mmc", "property": "surface energy and work function", "of": {"face": "(1 0 -1 1)", "termination": "2 In, with Sr at 1.24 Å beneath it as cut"}, "method": {"name": "r²SCAN on a slab", "program": "dft", "known_error": "In our r²SCAN tests, work functions were 0.2 eV too low on average and up to 0.7 (37 faces of 16 crystals), and five elements' mean surface energies within 21% of measurement; compounds' are untested."}, "notes": ["The surface stress is rough: in our test on one face of a metal, it went from 0.8 to 1.9 N/m with the mesh and the thickness.", "The cut breaks 17.0 Sr–In (3.44 to 3.64 Å) and 10.2 In–In (3.15 Å) bonds per nm², for the two new faces together.", "The slab is bare and stoichiometric. A learned potential (PET-OMat) chose its cut and starting positions, from which r²SCAN relaxed it. A reconstruction may have been missed, and no other thickness was tried.", "The remaining notes are on the crystal's structure and ground state.", "A real form can lie above another if it is made at high pressure or temperature. DFT can also misrank two forms, as r²SCAN puts rutile above anatase, and hcp Co above bcc."], "structure": {"cell": {"a": 7.264, "c": 5.065}, "sites": [["Sr", "2c", "1/3", "2/3", 0.25], ["In", "6h", 0.8518, 0.7036, 0.25]], "relaxed_in": "r²SCAN", "starting_structure": "a calculated one from the Materials Project", "slab": {"atoms": 24, "thickness_A": 11.8, "surface_cell": {"a": 7.26, "b": 8.86, "gamma": 65.8}}}, "values": {"surface_energy_J_per_m2": 0.58, "work_function_eV": 3.7, "tensile_surface_stress_averaged_over_directions_N_per_m": 0.1, "outer_atoms_move_out_from_slab_middle_A": {"In": -0.25}}, "ground_state": {"method": "r²SCAN", "program": "dft", "energy_above_hull_meV_per_atom": 57, "magnetic_order": "none"}, "notes_on_the_results": {"notes": ["The remaining notes are on the crystal's structure and ground state.", "Another structure of this formula, one from Alexandria in space group Cmcm, lies 19 meV per atom below the crystal."]}, "run_times": {"this_property": ["The learned potential PET-OMat, first guess at the structure, which DFT may not use (8 atoms): 12 s on 4 vCPUs (AMD EPYC).", "The learned potential PET-OMat, screening and relaxations of candidate slabs, 3 runs (at most 112 atoms): from 23 s (1 face) to 2.9 min (11 faces) on 16 vCPUs, summing to 3.9 min.", "r²SCAN relaxation in a fixed cell, 4 runs (24 atoms, cell with vacuum): from 16 s (25 k-points, 4 steps) to 47 s (25 k-points, 8 steps) on 16 vCPUs (AMD EPYC), summing to 2.3 min.", "r²SCAN single point, 4 runs (24 atoms, cell with vacuum): from 17 s (64 k-points) to 47 s (88 k-points) on 16 vCPUs (AMD EPYC), summing to 2.4 min.", "r²SCAN single point, 3 runs (8 atoms): from 18 s (832 k-points) to 77 s (1,088 k-points) on 4 vCPUs (AMD EPYC), summing to 2.5 min.", "Together these used 2.5 vCPU-hours.", "These runs were for 4 cuts of its faces together."]}}